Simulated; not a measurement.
{"formula": "Zr6InGa3", "space_group": "Cmcm", "property": "relaxed structure and formation energy", "method": {"name": "r²SCAN", "program": "dft", "known_error": "On alloys and other crystals with few anions or none in our tests, it missed measured formation enthalpies by 0.05 eV per atom and volumes by 1.5% on average. Its competing phases and elements may have used any of our builds. Put on one zero, their energies agreed within 0.13 meV per atom in nine of ten, but about one magnetic run in fifty ended in another state."}, "notes": ["A learned potential took the relaxation's first steps, and DFT finished it. No distortion of lower symmetry was looked for, except any that an order of spins or orbitals brings, so the crystal may be unstable against one.", "The hull is built from a list of measured and predicted phases of these elements, in the same method. Most of those were relaxed by a learned potential and then loosely by DFT, which in a few left the potential's cell as it was.", "In our tests the cohesive energies of 22 transition metals missed by 0.4 eV per atom on average, and a compound carries its elements' errors in proportion.", "The states at the Fermi level are averaged over about 0.1 eV.", "A label such as Zr1 counts that element's sites, in the structure's order.", "The formation energy is relative to ω-Zr (lower in r²SCAN than its usual form), tetragonal In and α-Ga.", "Our list of phases has no other structure of this formula, so none was compared.", "r²SCAN can give a metal moments that are too large, or that the real one lacks, and can choose the wrong order."], "values": {"formation_energy_eV_per_atom": -0.529, "energy_above_hull_meV_per_atom": 34, "cohesive_energy_eV_per_atom": 5.03, "band_gap_eV": 0.0, "states_at_fermi_level_per_eV_per_atom": 0.7, "unenhanced_sommerfeld_coefficient_mJ_per_K2_per_mol_of_atoms": 1.66, "density_g_per_cm3": 6.96, "volume_Å3_per_atom": 20.79, "magnetic_order": "antiferromagnetic", "kind_of_order_is_decided_in_this_method": true, "net_moment_μB_per_formula_unit": 0.0, "dimensions_of_bonding": 3, "is_polar": false, "nearest_neighbours_Å": {"Ga–Ga": 2.56, "In–Ga": 2.65, "Zr–Ga": 2.78}, "neighbours": {"Zr1": "4 Ga (2 at 2.78 and 2 at 3.01 Å), 2 In at 3.00 Å and 11 Zr (4 at 3.28 to 3.34 and 7 at 3.75 to 3.98 Å)", "Zr2": "5 Ga (1 at 2.81, 2 at 2.87 and 2 at 2.91 Å), 1 In at 2.90 Å and 9 Zr at 3.28 to 3.86 Å", "Zr3": "3 Ga (1 at 2.88, 1 at 2.93 and 1 at 2.99 Å), 1 In at 3.00 Å and 10 Zr at 3.28 to 3.75 Å", "In": "1 Ga at 2.65 Å and 8 Zr (2 at 2.90 and 6 at 3.00 Å)", "Ga1": "1 In at 2.65 Å and 8 Zr (2 at 2.81, 2 at 2.88 and 4 at 3.01 Å)", "Ga2": "1 Ga at 2.56 Å and 8 Zr at 2.78 to 2.99 Å"}, "lowest_mixture_of_other_formulas": [{"formula": "Zr3Ga2", "space_group": "P4/mbm", "share_of_atoms": 0.722, "formation_energy_eV_per_atom": -0.619, "structure_is_from": "the Materials Project"}, {"formula": "Zr5In3", "space_group": "I4/mcm", "share_of_atoms": 0.178, "formation_energy_eV_per_atom": -0.375, "structure_is_by_analogy": true}, {"formula": "Zr5In3Ga", "space_group": "P6_3/mcm", "share_of_atoms": 0.1, "formation_energy_eV_per_atom": -0.484, "structure_is_from": "OQMD"}], "energy_above_that_mixture_meV_per_atom": 34}, "structure": {"cell": {"a": 10.526, "b": 10.538, "c": 7.499}, "sites": [["Zr", "8e", 0.1839, 0, 0], ["Zr", "8f", 0, 0.3304, 0.0077], ["Zr", "8g", 0.2456, 0.2475, 0.25], ["In", "4c", 0, 0.8753, 0.25], ["Ga", "4c", 0, 0.1268, 0.25], ["Ga", "8g", 0.1216, 0.5027, 0.25]], "relaxed_in": "r²SCAN", "before_relaxation": {"source": "a calculated one from the Alexandria database", "space_group": "Cmcm", "cell": {"a": 10.602, "b": 10.602, "c": 7.443}, "sites": [["Zr", "8e", 0.1848, 0, 0], ["Zr", "8f", 0, 0.3316, 0.01], ["Zr", "8g", 0.2453, 0.2477, 0.25], ["In", "4c", 0, 0.8739, 0.25], ["Ga", "4c", 0, 0.1269, 0.25], ["Ga", "8g", 0.1227, 0.5043, 0.25]]}}, "run_times": {"relaxation_and_ground_state": ["The learned potential PET-MAD, first guess at the structure, which DFT may not use (20 atoms): 14 s on 4 vCPUs (AMD EPYC).", "r²SCAN single point, 2 runs (20 atoms): 37 s (108 k-points, light settings) and 65 s (3×3×3 k-mesh, spin-polarised) on 4 vCPUs (Intel Xeon).", "r²SCAN single point, 16 runs (spin-polarised): from 35 s (20 atoms, 128 k-points, light settings) to 4.4 min (40 atoms, 54 k-points, light settings) on 16 vCPUs, summing to 32 min.", "r²SCAN relaxation, 2 runs (20 atoms, 96 k-points, spin-polarised, 5 steps): 58 to 76 s each on 16 vCPUs (Intel Xeon).", "r²SCAN single point with band energies (20 atoms, 240 k-points, bands at 109 k-points, spin-polarised): 5.2 min on 16 vCPUs (Intel Xeon).", "Together these used 11 vCPU-hours."]}}